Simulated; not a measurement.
{"formula": "NaBePO4", "space_group": "P2_1/c", "property": "relaxed structure and ground state", "method": {"name": "r²SCAN+D3", "program": "dft", "in_general": "The crystal is relaxed with density functional theory in a plane-wave PAW code, using r²SCAN+D3, with spin. That is r²SCAN, a meta-GGA functional, with the D3(BJ) correction for dispersion forces. DFT starts from a learned potential's guess (PET-MAD or PET-OMat) where that lies near the starting structure, and from the starting structure too where the guess goes far. A few collinear magnetic orders are tried wherever a moment survives, and the relaxation keeps the starting symmetry unless such an order lowers it. All this is at 0 K, for perfectly ordered crystals, without zero-point energy, spin–orbit coupling or a Hubbard U. D3 adds an attraction between pairs of atoms, whose strength goes by their elements and their numbers of neighbours. It is used with Becke–Johnson damping and without its three-body term. D4 has one, but its pair terms differ too, since they depend on charges and have other fitted numbers. In the binding between layers, chains or molecules, that difference outweighed the triples in about half of 38 crystals that we compared. For some elements the pairs' strength can change abruptly with the number of neighbours, which put steps of up to 75 meV per atom in the energies of their measured crystals as we scaled the cells. Such steps turned up with Cr, Mn, Fe, Co, Ni, Ge, Mo, Tc, Ru, Pd, In, Sn, W, Re, Tl and Pb, though seldom with some of them."}, "structure": {"cell": {"a": 8.074, "b": 7.733, "c": 16.235, "beta": 119.78}, "sites": [["Na", "4e", 0.0031, 0.0044, 0.2496], ["Na", "4e", 0.2974, 0.0358, 0.0683], ["Na", "4e", 0.3561, 0.0325, 0.5891], ["Be", "4e", 0.0188, 0.1672, 0.4198], ["Be", "4e", 0.3187, 0.1664, 0.2402], ["Be", "4e", 0.3425, 0.6665, 0.4089], ["P", "4e", 0.0268, 0.711, 0.9187], ["P", "4e", 0.3161, 0.7161, 0.7364], ["P", "4e", 0.3405, 0.2134, 0.9083], ["O", "4e", 0.0717, 0.248, 0.5228], ["O", "4e", 0.1071, 0.5267, 0.937], ["O", "4e", 0.1182, 0.2306, 0.6873], ["O", "4e", 0.1261, 0.2233, 0.8751], ["O", "4e", 0.1931, 0.6621, 0.448], ["O", "4e", 0.2093, 0.6593, 0.1525], ["O", "4e", 0.2459, 0.735, 0.8084], ["O", "4e", 0.2725, 0.5304, 0.6981], ["O", "4e", 0.387, 0.0302, 0.8897], ["O", "4e", 0.3926, 0.1584, 0.3526], ["O", "4e", 0.4546, 0.245, 0.5152], ["O", "4e", 0.4684, 0.2491, 0.2125]], "relaxed_in": "r²SCAN+D3", "starting_structure": "a measured one from the Crystallography Open Database", "before_relaxation": {"space_group": "P2_1/c", "cell": {"a": 8.178, "b": 7.818, "c": 16.312, "beta": 120.09}, "sites": [["Na", "4e", 0.0022, 0.0046, 0.2499], ["Na", "4e", 0.2945, 0.0305, 0.0682], ["Na", "4e", 0.3573, 0.0288, 0.5881], ["Be", "4e", 0.0199, 0.1693, 0.419], ["Be", "4e", 0.3191, 0.1699, 0.2411], ["Be", "4e", 0.3419, 0.671, 0.409], ["P", "4e", 0.0256, 0.7098, 0.9187], ["P", "4e", 0.3178, 0.7142, 0.7372], ["P", "4e", 0.3395, 0.2113, 0.9084], ["O", "4e", 0.0699, 0.248, 0.5223], ["O", "4e", 0.1021, 0.5276, 0.9358], ["O", "4e", 0.1193, 0.2314, 0.6855], ["O", "4e", 0.1279, 0.223, 0.8762], ["O", "4e", 0.1922, 0.6674, 0.4473], ["O", "4e", 0.2092, 0.6652, 0.1542], ["O", "4e", 0.2505, 0.7322, 0.8094], ["O", "4e", 0.2775, 0.5298, 0.7006], ["O", "4e", 0.3836, 0.0299, 0.8904], ["O", "4e", 0.3921, 0.1645, 0.353], ["O", "4e", 0.4534, 0.2466, 0.5134], ["O", "4e", 0.4707, 0.2499, 0.2137]]}}, "values": {"volume_Å3_per_atom": 10.47, "density_g_per_cm3": 2.88, "formation_energy_eV_per_atom": -2.699, "band_gap_eV": 6.65, "least_direct_gap_eV": 6.65, "magnetic_order": "none"}, "measured": ["The calculation began from the structure of COD 9009570 (Tschermaks Mineralogische und Petrographische Mitteilungen 20 1 1973)."], "notes_on_the_results": {"notes": ["Relaxed NaBePO₄: space group P2_1/c, 84 atoms in the primitive cell, 10.47 Å³ per atom, 2.88 g/cm³", "Neighbours: Na1 has 12 O at 2.49 to 3.10 Å and 3 Be (1 at 2.91, 1 at 2.97 and 1 at 2.98 Å) [distorted NaO₁₂ icosahedron]. Na2 and Na3 have 6 O at 2.27 to 2.63 Å [more O from 3.09 Å]. Be1, Be2 and Be3 have 4 O at 1.61 to 1.63 Å [BeO₄ tetrahedron, angles 106 to 115°]. P1, P2 and P3 have 4 O at 1.53 to 1.54 Å. O1, O2, O8 and O9 have 1 P at 1.53 to 1.54 Å, 1 Be at 1.62 to 1.63 Å and 2 Na (1 at 2.27 to 2.34 and 1 at 2.60 to 2.83 Å). O3, O4, O7, O11 and O12 have 1 P at 1.53 to 1.54 Å, 1 Be at 1.61 to 1.63 Å and 2 Na at 2.39 to 2.75 Å. O5, O6 and O10 have 1 P at 1.53 to 1.54 Å, 1 Be at 1.62 Å and 2 Na (1 at 2.29 to 2.42 and 1 at 2.98 to 3.10 Å). The shortest Na–Be distance is 2.89 Å, Na–P 3.10 Å, Na–Na 3.36 Å and Be–Be 3.79 Å.", "Formation energy: −2.699 eV per atom, from bcc Na (space group Im-3m), hcp Be (space group P6_3/mmc), black P (space group Cmce; measured enthalpies usually start from red P or else from white P, which lies higher) and O₂ molecules.", "Magnetism: no moments survive from a start with parallel spins.", "Band gap (r²SCAN+D3): 6.65 eV, direct, at Γ."]}, "run_times": {"this_calculation": ["The learned potential PET-MAD, first guess at the structure, which DFT may not use (84 atoms): 14 s on 4 vCPUs (Intel Xeon).", "r²SCAN+D3 single point, 2 runs (84 atoms): 26 s (12 k-points, spin-polarised) and 27 s (48 k-points) on 16 vCPUs.", "r²SCAN+D3 relaxation (84 atoms, 12 k-points, 6 steps): 14 s on 16 vCPUs (AMD EPYC).", "r²SCAN+D3 single point with band energies, 2 runs (84 atoms, 12 k-points): 10 s (bands at 5 k-points) and 31 s (bands at 26 k-points) on 16 vCPUs (AMD EPYC).", "s-dftd3, D3 dispersion energies at several volumes (84 atoms): 1 s on 4 vCPUs (Intel Xeon).", "Together these used 30 vCPU-minutes."]}}